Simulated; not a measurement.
{"formula": "Co4Ir3", "space_group": "I4/mmm", "property": "altermagnetism and spin splitting", "method": {"name": "r²SCAN", "program": "dft", "known_error": "Its classing of a given order agreed with a second analysis for all 137 antiferromagnets in our tests, so it is as sure as the calculated order and structure."}, "notes": ["The values leave out spin–orbit coupling.", "The remaining notes are on the crystal's structure and ground state.", "r²SCAN puts the magnetic metals Cr, Fe and Co too low in energy beside many of their compounds, so one that has been made can seem unstable, most of all where that element is among its competing phases.", "The magnetic orders were compared without spin–orbit coupling, which is strong on Ir, and can change which is lowest.", "r²SCAN can give a metal moments that are too large, or that the real one lacks, and can choose the wrong order."], "values": {"is_altermagnet": false, "largest_spin_moment_within_a_sphere_μB": 2.13}, "structure": {"cell": {"a": 2.758, "c": 23.061}, "sites": [["Co", "4e", 0, 0, 0.1347], ["Co", "4e", 0, 0, 0.4264], ["Ir", "2a", 0, 0, 0], ["Ir", "4e", 0, 0, 0.2909]], "relaxed_in": "r²SCAN", "starting_structure": "a calculated one from the Alexandria database"}, "ground_state": {"method": "r²SCAN", "program": "dft", "energy_above_hull_meV_per_atom": 57, "magnetic_order": "antiferromagnetic"}, "notes_on_the_results": {"notes": ["In the calculated order, spins are parallel out to 5.52 Å, and opposed in all of the Co1–Co1 pairs at 5.67 Å and in none of the Co1–Co2 pairs at 6.02 Å. An element's sites are numbered as they come in the structure. The real crystal's pattern can be another.", "It isn't an altermagnet, since a translation takes one spin's atoms to the other's, which makes the two spins' bands the same at every k-point. None of the orders that were searched is one."]}}